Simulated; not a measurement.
{"material": "Hf0.5Zr0.5O2 with Al on 9.38% of the cation sites and V on 9.38% of the cation sites, stress-free", "series": ["Hf0.5Zr0.5O2 with n Al on cation sites and n V on cation sites, in a cell of 32 formula units, stress-free: the number n changes", "Fluorite oxides with 3 Al on cation sites and 3 V on cation sites, in a cell of 32 formula units, stress-free: the host changes", "Hf0.5Zr0.5O2 with 3 X on cation sites and 3 V on cation sites, in a cell of 32 formula units, stress-free: the element X changes"], "method": "Plane-wave PAW DFT in our DFT code, with static nuclei, in a neutral periodic cell of 32 formula units, Hf13Zr13Al3V3O64. Structures were searched with the learned potential PET-MAD, which also proposed the steps, and relaxed on r²SCAN+rVV10's forces at the k-point (¼, ¼, ¼). Values in r²SCAN, PBEsol and LDA are each relaxed again in that functional, on its own lattice, and HSE06's are single points on the r²SCAN+rVV10 structures. Energies, gaps and charges are taken on four k-points that include Γ, after a search for lower electronic states, which also tries spin in the main method, and in the others if the gap is narrow. A gap is between the last filled and the first empty level there, a defect's included. The smooth cutoff is centred at 570 eV, or 510 eV in HSE06. The cell's edges are free and its angles held, but for the monoclinic phase's own. The polar phase's long axis is a, its polar and spacer layers alternate along b, and its polar axis is c. Space groups are those of the pure oxides. Each phase was tested for a plateau by relaxing its atoms further, towards 0.001 eV/Å, and then its cell if they moved, and any fall of over 0.5 meV per formula unit was kept. The cations are in one fixed quasi-random arrangement. Coordinations are Hoppe's effective ones, with their weighted bond lengths. The search for the tetragonal phase leans against forms in which Hf and Zr lose their eighth bond, and of two searches for a sevenfold phase, one that keeps it whole is preferred to one that half collapses. Two cells' levels are lined up by the mean electrostatic potential at their O atoms. There is no vibrational, surface or interface energy.", "known_errors": ["The checks against measurements give mean differences, for r²SCAN+rVV10 unless another method is named. Our marks were set beforehand. A value's is in brackets, and changes between compositions or stresses have to be within 50% of their size, with 80% going the right way.", "The polar phase's lattice constants, against measured ones of HfO2 with Ce, Y or Zr and of ZrO2: 0.6% off on 16 values (mark 1%). This met our marks.", "The HSE06 gap, against a film of Hf0.5Zr0.5O2: 6% too high on 1 value (mark 10%). This met our marks.", "The tetragonal phase's energy over the monoclinic's at 0 K, against the heats of that change in hot HfO2 and ZrO2: 28% too high on 2 values (mark 30%); the change is 98% off. This missed our marks.", "Whether the dopants with which one lab found a high remanent polarisation (Y, La, Sr, Ba, Nd, Sm and Er) favour polar over monoclinic HfO2, at 6.25%, more than those with a low one (Al, Ga, In, Mg, Co and Ni): 42 of 42 pairs go the right way. This met our marks. The order within either group wasn't tested.", "Which way HfO2's phases move with more Y, Sr, Ba, Mg or Ce, against experiment: 5 of 6 go the right way. This met our marks. The wrong one is Mg's.", "Other dopants weren't checked, nor the effects of vacancies or strain.", "VASP's r²SCAN+rVV10 differs by 6% on 23 energies (of 36 meV per formula unit on average).", "In undoped crystals, on 33 energies (of 47 meV per formula unit on average), the differences from the RPA are 6% for r²SCAN+rVV10, 33% for r²SCAN, 13% for PBEsol, 35% for LDA and 50% for HSE06.", "A doped cell's stress-free phases are searched twice, the second time harder. So a lower form may remain.", "Another quasi-random arrangement of the dopants changed 84 energies between phases by 24% on average, and 28 meV per formula unit at most."], "doubts": ["Some of these results are doubtful; see the notes after them."], "energy_over_the_polar_phase_meV_per_formula_unit": {"monoclinic (P2₁/c)": {"r²SCAN+rVV10": -45.9, "PBEsol": -55.7, "LDA": -44.3, "HSE06": -69.6, "methods_agree_on_the_sign": "yes among these, but the polar phase isn't kept in r²SCAN"}, "antipolar orthorhombic (Pbca)": {"r²SCAN+rVV10": 37.3, "PBEsol": 31.8, "LDA": 26.6, "HSE06": 52.6, "methods_agree_on_the_sign": "yes among these, but the polar phase isn't kept in r²SCAN"}, "tetragonal (P4₂/nmc)": {"r²SCAN+rVV10": -48.5, "PBEsol": -43.2, "LDA": -42.7, "HSE06": -55.1, "methods_agree_on_the_sign": "yes among these, but the polar phase isn't kept in r²SCAN"}}, "lowest_of_these": {"r²SCAN+rVV10": "tetragonal", "PBEsol": "monoclinic", "LDA": "monoclinic or tetragonal (within 2 meV)", "HSE06": "monoclinic"}, "r²SCAN+rVV10_over_the_polar_phase_in_two_other_quasi_random_arrangements_searched_once_meV_per_formula_unit": ["no polar phase was found", "no polar phase was found"], "changes": {"from": "Hf0.5Zr0.5O2, stress-free", "the monoclinic (P2₁/c) phase's energy over the polar phase's, in meV per formula unit": {"r²SCAN+rVV10": -7.0, "PBEsol": 0.7, "LDA": -0.1, "HSE06": -4.0, "methods_agree_on_the_sign": "too close to tell among these, but the polar phase isn't kept in r²SCAN"}, "the antipolar orthorhombic (Pbca) phase's energy over the polar phase's, in meV per formula unit": {"r²SCAN+rVV10": 54.1, "PBEsol": 45.8, "LDA": 42.5, "HSE06": 63.1, "methods_agree_on_the_sign": "yes among these, but the polar phase isn't kept in r²SCAN"}, "the tetragonal (P4₂/nmc) phase's energy over the polar phase's, in meV per formula unit": {"r²SCAN+rVV10": -102.4, "PBEsol": -93.7, "LDA": -81.9, "HSE06": -109.3, "methods_agree_on_the_sign": "yes among these, but the polar phase isn't kept in r²SCAN"}, "the polar phase's gap, in eV": {"r²SCAN+rVV10": -2.52, "PBEsol": -2.22, "LDA": -2.37, "HSE06": -2.52, "methods_agree_on_the_sign": "yes among these, but the polar phase isn't kept in r²SCAN"}, "the polar phase's last filled and first empty levels, in eV": {"HSE06": [0.12, -2.4]}}, "phases": {"polar orthorhombic (Pca2₁)": {"search": "PET-MAD relaxed 51 starts, of which 50 kept this phase, and r²SCAN+rVV10 refined 3.", "r²SCAN+rVV10": {"a_b_c_A": [5.284, 4.974, 5.025], "volume_per_cation_site_A3": 33.02, "by_element": {"Al": {"coordination": 4.9, "bond_A": 1.909, "bader_charge_e": 2.59}, "Hf": {"coordination": 6.2, "bond_A": 2.106, "bader_charge_e": 2.73}, "Zr": {"coordination": 6.4, "bond_A": 2.125, "bader_charge_e": 2.69}, "V": {"coordination": 4.5, "bond_A": 1.813, "bader_charge_e": 2.36}, "O": {"coordination": 2.9, "bond_A": 2.047, "bader_charge_e": -1.33}}, "mean_anion_shifts_from_fluorite_A": {"tetragonal_along_a": 0.415, "polar_along_c": 0.183, "antipolar_along_c": 0.271}, "rms_shift_from_the_pure_phase_A": 0.25}, "PBEsol": {"a_b_c_A": [5.264, 4.968, 5.026]}, "LDA": {"a_b_c_A": [5.197, 4.927, 4.972]}, "gap_eV": {"r²SCAN+rVV10": 2.06, "PBEsol": 1.81, "LDA": 1.68, "HSE06": 3.2}}, "monoclinic (P2₁/c)": {"search": "PET-MAD relaxed 51 starts, of which 51 kept this phase, and r²SCAN+rVV10 refined 2.", "r²SCAN+rVV10": {"a_b_c_A": [5.34, 5.074, 5.061], "angles_deg": [90.0, 90.0, 97.9], "volume_per_cation_site_A3": 33.95, "by_element": {"Al": {"coordination": 5.0, "bond_A": 1.892, "bader_charge_e": 2.59}, "Hf": {"coordination": 6.3, "bond_A": 2.108, "bader_charge_e": 2.72}, "Zr": {"coordination": 6.3, "bond_A": 2.12, "bader_charge_e": 2.68}, "V": {"coordination": 4.4, "bond_A": 1.803, "bader_charge_e": 2.36}, "O": {"coordination": 2.9, "bond_A": 2.042, "bader_charge_e": -1.33}}}, "r²SCAN": {"a_b_c_A": [5.359, 5.089, 5.073], "angles_deg": [90.0, 90.0, 98.0]}, "PBEsol": {"a_b_c_A": [5.323, 5.07, 5.073], "angles_deg": [90.0, 90.0, 98.4]}, "LDA": {"a_b_c_A": [5.263, 5.025, 5.04], "angles_deg": [90.0, 90.0, 98.5]}, "gap_eV": {"r²SCAN+rVV10": 2.32, "r²SCAN": 2.35, "PBEsol": 2.0, "LDA": 1.92, "HSE06": 3.48}, "last_filled_and_first_empty_levels'_shifts_from_the_polar_phase_eV": {"HSE06": [0.08, 0.35]}}, "antipolar orthorhombic (Pbca)": {"search": "PET-MAD relaxed 51 starts, of which 33 kept this phase, and r²SCAN+rVV10 refined 2.", "r²SCAN+rVV10": {"a_b_c_A": [5.187, 4.958, 5.053], "volume_per_cation_site_A3": 32.48, "by_element": {"Al": {"coordination": 5.1, "bond_A": 1.915, "bader_charge_e": 2.6}, "Hf": {"coordination": 6.6, "bond_A": 2.122, "bader_charge_e": 2.72}, "Zr": {"coordination": 6.7, "bond_A": 2.139, "bader_charge_e": 2.69}, "V": {"coordination": 4.3, "bond_A": 1.817, "bader_charge_e": 2.33}, "O": {"coordination": 3.1, "bond_A": 2.064, "bader_charge_e": -1.33}}}, "r²SCAN": {"a_b_c_A": [5.202, 4.972, 5.071]}, "PBEsol": {"a_b_c_A": [5.183, 4.955, 5.04]}, "LDA": {"a_b_c_A": [5.136, 4.915, 4.993]}, "gap_eV": {"r²SCAN+rVV10": 2.06, "r²SCAN": 2.08, "PBEsol": 1.84, "LDA": 1.83, "HSE06": 3.16}, "last_filled_and_first_empty_levels'_shifts_from_the_polar_phase_eV": {"HSE06": [0.11, 0.07]}}, "tetragonal (P4₂/nmc)": {"search": "PET-MAD relaxed 67 starts, of which 67 kept this phase, and r²SCAN+rVV10 refined 10.", "r²SCAN+rVV10": {"a_b_c_A": [5.25, 5.014, 5.031], "volume_per_cation_site_A3": 33.11, "by_element": {"Al": {"coordination": 4.2, "bond_A": 1.823, "bader_charge_e": 2.59}, "Hf": {"coordination": 6.4, "bond_A": 2.117, "bader_charge_e": 2.73}, "Zr": {"coordination": 6.3, "bond_A": 2.126, "bader_charge_e": 2.69}, "V": {"coordination": 4.5, "bond_A": 1.794, "bader_charge_e": 2.36}, "O": {"coordination": 2.8, "bond_A": 2.034, "bader_charge_e": -1.33}}, "rms_shift_from_the_pure_phase_A": 0.38, "share_of_Hf_and_Zr_with_eight_bonds_of_those_that_vacancies_allow": 0.38}, "r²SCAN": {"a_b_c_A": [5.281, 5.024, 5.049]}, "PBEsol": {"a_b_c_A": [5.242, 5.012, 5.03]}, "LDA": {"a_b_c_A": [5.172, 4.976, 4.984]}, "gap_eV": {"r²SCAN+rVV10": 2.45, "r²SCAN": 2.44, "PBEsol": 2.13, "LDA": 2.12, "HSE06": 3.66}, "last_filled_and_first_empty_levels'_shifts_from_the_polar_phase_eV": {"HSE06": [-0.07, 0.39]}}, "non-polar orthorhombic (Pbcn)": {"search": "PET-MAD relaxed 51 starts, of which 51 kept this phase, and r²SCAN+rVV10 refined 2.", "not_found": "In r²SCAN+rVV10 it relaxed to a structure nearer to the tetragonal phase. It ended 0.35 Å rms from the pure tetragonal phase, with 4 atoms over 0.7 Å from its sites, and 22% of the way to the Pbcn phase. That end lies at -20.0 meV per formula unit from the polar phase."}}, "r²SCAN+rVV10_structure_of_the_polar_phase": {"cell_A": [[10.568, 0.0, 0.0], [0.0, 9.948, 0.0], [0.0, 0.0, 10.05]], "fractional_positions": {"Al": "0.0278 0.9958 0.9999; 0.4919 0.2608 0.2790; 0.5199 0.4973 0.5110", "Hf": "0.0150 0.0031 0.4954; 0.9868 0.2356 0.7487; 0.0070 0.4997 0.5000; 0.9888 0.7526 0.2454; 0.2703 0.2452 0.5007; 0.2626 0.7283 0.4916; 0.4847 0.2410 0.7486; 0.5268 0.5092 0.9974; 0.4856 0.7433 0.2497; 0.7359 0.9998 0.7570; 0.7704 0.2449 0.9895; 0.7654 0.2346 0.4997; 0.7737 0.7461 0.9979", "Zr": "0.9929 0.2389 0.2453; 0.0205 0.5115 0.9931; 0.9803 0.7459 0.7440; 0.2387 0.0114 0.2511; 0.2307 0.0068 0.7554; 0.2709 0.2526 0.0018; 0.2401 0.5114 0.7360; 0.2666 0.7385 0.9960; 0.5167 0.0300 0.0189; 0.5112 0.0095 0.4897; 0.7397 0.0083 0.2447; 0.7310 0.5101 0.7377; 0.7508 0.7302 0.4858", "V": "0.2136 0.5043 0.2585; 0.4726 0.7674 0.7709; 0.7115 0.4859 0.2597", "O": "0.1568 0.1600 0.1372; 0.1132 0.1431 0.3798; 0.1381 0.1433 0.6274; 0.1014 0.1294 0.8832; 0.0599 0.4174 0.1797; 0.1805 0.4068 0.4115; 0.0707 0.4044 0.6680; 0.1860 0.4095 0.9172; 0.1587 0.6358 0.1308; 0.0919 0.6333 0.3735; 0.1306 0.6438 0.6192; 0.1156 0.6477 0.8703; 0.0717 0.9145 0.1610; 0.1731 0.8960 0.4118; 0.0741 0.9052 0.6666; 0.1807 0.9049 0.9249; 0.4127 0.1616 0.1426; 0.3638 0.1091 0.3816; 0.3875 0.0959 0.6314; 0.3610 0.1081 0.8876; 0.3031 0.4020 0.1683; 0.4336 0.3515 0.4257; 0.3164 0.3323 0.6792; 0.4344 0.3520 0.9194; 0.4195 0.6433 0.0933; 0.3240 0.6218 0.3247; 0.3757 0.5802 0.5816; 0.3684 0.6179 0.8524; 0.3327 0.8712 0.1510; 0.4200 0.8409 0.4216; 0.3239 0.8219 0.6828; 0.4379 0.8564 0.9080; 0.6601 0.1389 0.1165; 0.6086 0.1518 0.3666; 0.6372 0.1230 0.6221; 0.6098 0.1482 0.8749; 0.5623 0.3999 0.1828; 0.6806 0.4038 0.4141; 0.5697 0.3936 0.6591; 0.6843 0.4122 0.9175; 0.6649 0.6198 0.1276; 0.5818 0.6181 0.3708; 0.6322 0.6232 0.6060; 0.6051 0.6568 0.8635; 0.5724 0.9075 0.1760; 0.6701 0.9027 0.4195; 0.5612 0.8792 0.6804; 0.6791 0.9132 0.9322; 0.9089 0.1160 0.1040; 0.8645 0.1061 0.3675; 0.8890 0.1040 0.6165; 0.8500 0.1240 0.8554; 0.8080 0.3703 0.1792; 0.9278 0.3371 0.4229; 0.8205 0.3428 0.6670; 0.9345 0.3473 0.9221; 0.9180 0.6400 0.0997; 0.8321 0.6002 0.3421; 0.8810 0.6070 0.6083; 0.8613 0.6138 0.8626; 0.8206 0.8461 0.1727; 0.9224 0.8401 0.4214; 0.8109 0.8382 0.6680; 0.9299 0.8666 0.9142"}}, "notes_on_the_results": {"doubts": ["In r²SCAN, the polar phase relaxed to a structure nearer to the Pbcn phase. It ended 0.14 Å rms from the pure Pbcn phase, with 0 atoms over 0.7 Å from its sites, and 1% of the way to the monoclinic phase.", "The cell that is listed as tetragonal is so only on average. It has distorted with the cell's own period, and only 38% of the Hf and Zr that could have eight bonds keep them. An undistorted tetragonal phase would lie higher."]}, "run_times": ["one phase's search with PET-MAD, and its r²SCAN+rVV10 relaxations in our DFT code, 20 runs (96 atoms): 154 to 954 s each on 8 vCPUs (AMD EPYC, AMD EPYC 9755, Intel Xeon).", "tighter r²SCAN+rVV10 relaxations of the phases in our DFT code, 9 runs (96 atoms): 66 to 103 s each on 8 vCPUs (AMD EPYC 9755).", "r²SCAN+rVV10 single points in our DFT code, with a search for lower electronic states and Bader charges (96 atoms): 1,076 s on 8 vCPUs (AMD EPYC 9755).", "the phases, bands and saddle relaxed again in r²SCAN, in our DFT code, with steps from PET-MAD (96 atoms): 506 s on 8 vCPUs (AMD EPYC 9755).", "tighter r²SCAN relaxations of the phases in our DFT code (96 atoms): 230 s on 8 vCPUs (AMD EPYC 9755).", "r²SCAN single points in our DFT code, with a search for lower electronic states (96 atoms): 366 s on 8 vCPUs (AMD EPYC 9755).", "the phases, bands and saddle relaxed again in PBEsol, in our DFT code, with steps from PET-MAD (96 atoms): 191 s on 8 vCPUs (AMD EPYC 9755).", "tighter PBEsol relaxations of the phases in our DFT code (96 atoms): 210 s on 8 vCPUs (AMD EPYC 9755).", "PBEsol single points in our DFT code, with a search for lower electronic states (96 atoms): 84 s on 8 vCPUs (AMD EPYC 9755).", "the phases, bands and saddle relaxed again in LDA, in our DFT code, with steps from PET-MAD (96 atoms): 263 s on 8 vCPUs (AMD EPYC 9755).", "tighter LDA relaxations of the phases in our DFT code (96 atoms): 174 s on 8 vCPUs (AMD EPYC 9755).", "LDA single points in our DFT code, with a search for lower electronic states (96 atoms): 95 s on 8 vCPUs (AMD EPYC 9755).", "HSE06 single points in our DFT code, with a search for lower electronic states (96 atoms): 37 s on one H100."]}